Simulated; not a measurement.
{"formula": "Ba2LaRuO6", "space_group": "R-3", "property": "phonon spectrum", "method": {"name": "harmonic phonons by finite displacements in r²SCAN", "program": "The DFT code for the forces and phonopy 4.13 for the interpolation, with our own scripts for the force constants and sums", "known_error": "In our tests of r²SCAN on magnetic insulators, mostly with a U, the highest optical frequency at Γ, without any longitudinal shift, was typically 1% from the measured one and at worst 35% (17 crystals), and the entropy, which lacks the spins' part, up to 22% too low (4)."}, "notes": ["The force constants are from frozen waves at 8 distinct wavevectors, on a superlattice that is at least 12 Å across.", "Its magnetic state has less symmetry than its space group, as has any distortion that comes with it, which can split modes, and where it makes two kinds of one named point, the softer is listed.", "The LO–TO splitting is from Born charges and ε∞ found by perturbation theory with PBEsol+U, on the crystal as relaxed in PBEsol+U, with a U of 3.5 eV on Ru, so the longitudinal modes and the highest frequency are less sure than the rest.", "The sums over the modes are given whether or not the crystal survives to each temperature, and leave out anharmonicity, thermal expansion and the spins' part.", "An instability between the calculated wavevectors could be missed, as could a weak one to a uniform strain.", "The Debye temperature is that of a Debye spectrum with the same mean frequency, and can lie far from the usual one, which rests on the sound waves.", "The dispersion's lines are in the reciprocal axes of the conventional cell, and run from Γ up to the wave that doubles the primitive cell. A point with * is interpolated, which is least sure for the lowest branches, and can make a real mode imaginary. At ζ = 0 the longitudinal modes have their shift for that direction. The moments make some equivalent directions unlike. Each line is only one of those, and its indices don't say which.", "Wavevectors q are in the reciprocal axes of the conventional cell.", "The remaining notes are on the crystal's structure and ground state.", "A measured crystal that otherwise matches it is reported with a distortion to a lower symmetry, which the calculated one lacks.", "r²SCAN can choose the wrong magnetic order, or give one to a crystal that really has none."], "caution": "The crystal's structure or ground state is in some doubt; see the notes after the results.", "values": {"has_imaginary_modes": false, "highest_frequency_cm-1": 739, "optical_frequencies_at_gamma_cm-1": [44, 44, 88, 93, 105, 106, 110, 110, 149, 173, 179, 181, 231, 234, 269, 336, 341, 343, 344, 354, 355, 482, 491, 492, 516, 521, 738], "frequencies_at_zone_boundary_cm-1": {"q = (1/2, 0, 1/2)": [48, 68, 73, 75, 77, 88, 96, 122, 129, 146, 152, 166, 171, 182, 187, 223, 264, 283, 324, 339, 341, 348, 385, 405, 505, 508, 512, 515, 710, 711], "q = (0, 1/2, 1)": [56, 58, 63, 73, 78, 93, 105, 108, 119, 127, 164, 174, 184, 188, 190, 246, 255, 273, 312, 327, 354, 363, 391, 407, 480, 486, 502, 526, 657, 716], "q = (0, 0, 3/2)": [68, 68, 72, 79, 88, 88, 123, 124, 142, 143, 147, 167, 168, 182, 182, 256, 262, 264, 336, 337, 350, 351, 372, 393, 505, 506, 514, 518, 707, 711]}, "dispersion_cm-1": {"(ζ, 0, 0)": {"ζ = 0": [0, 0, 0, 44, 44, 88, 93, 105, 106, 110, 121, 149, 173, 180, 227, 233, 243, 269, 336, 341, 344, 354, 355, 377, 482, 491, 516, 521, 657, 738], "ζ = 3/4*": [59, 63, 76, 78, 84, 90, 111, 117, 125, 141, 147, 161, 169, 186, 191, 242, 265, 269, 326, 339, 344, 346, 389, 396, 490, 500, 516, 521, 682, 721], "ζ = 3/2": [56, 58, 63, 73, 78, 93, 105, 108, 119, 127, 164, 174, 184, 188, 190, 246, 255, 273, 312, 327, 354, 363, 391, 407, 480, 486, 502, 526, 657, 716]}, "(ζ, ζ, 0)": {"ζ = 0": [0, 0, 0, 44, 44, 88, 93, 105, 106, 110, 121, 149, 173, 181, 227, 232, 244, 269, 336, 341, 344, 354, 355, 378, 482, 492, 516, 521, 657, 738], "ζ = 1/3*": [56, 61, 70, 71, 77, 90, 116, 119, 127, 138, 157, 164, 171, 181, 194, 240, 260, 278, 323, 330, 346, 347, 400, 406, 490, 492, 510, 517, 688, 707], "ζ = 1/2": [56, 59, 63, 72, 78, 92, 105, 108, 118, 127, 165, 173, 183, 187, 191, 243, 254, 274, 313, 327, 355, 363, 390, 409, 479, 486, 503, 522, 655, 712]}, "(0, 0, ζ)": {"ζ = 0": [0, 0, 0, 44, 44, 88, 105, 106, 110, 110, 114, 149, 179, 181, 227, 231, 234, 272, 341, 343, 344, 354, 355, 362, 491, 492, 516, 521, 652, 738], "ζ = 3/4*": [46, 47, 77, 83, 84, 85, 106, 106, 112, 122, 122, 154, 176, 178, 217, 247, 249, 264, 338, 338, 354, 355, 357, 378, 491, 492, 522, 526, 667, 737], "ζ = 3/2": [68, 68, 72, 79, 88, 88, 123, 124, 142, 143, 147, 167, 168, 182, 182, 256, 262, 264, 336, 337, 350, 351, 372, 393, 505, 506, 514, 518, 707, 711]}}, "density_of_states": {"bin_width_cm-1": 40, "percent_of_modes": [0, 14, 12, 11, 12, 3, 8, 1, 12, 5, 2, 0, 11, 3, 0, 0, 2, 4, 1]}, "mean_frequency_cm-1": 270, "mean_frequency_by_element_cm-1": {"Ba": 88, "La": 150, "Ru": 262, "O": 352}, "debye_temperature_of_the_mean_frequency_K": 518, "widest_gap_cm-1": 122, "branch_groups": [{"branches": 18, "range_cm-1": [0, 283], "kinetic_energy_percent": {"O": 42, "Ba": 33, "La": 16}}, {"branches": 6, "range_cm-1": [312, 409], "kinetic_energy_percent": {"O": 80, "Ru": 19}}, {"branches": 4, "range_cm-1": [479, 530], "kinetic_energy_percent": {"O": 94}}, {"branches": 2, "range_cm-1": [652, 739], "kinetic_energy_percent": {"O": 96}}], "zero_point_energy_meV_per_atom": 50.2, "vibrational_free_energy_meV_per_atom": {"50 K": 50, "100 K": 47, "200 K": 32, "298 K": 8, "600 K": -104, "1000 K": -309}, "vibrational_entropy_J_per_K_mol_atoms": {"50 K": 3.1, "100 K": 9.0, "200 K": 19.3, "298 K": 27.1, "600 K": 42.9, "1000 K": 55.3}, "isochoric_heat_capacity_J_per_K_mol_atoms": {"50 K": 5.8, "100 K": 11.6, "200 K": 18.0, "298 K": 21.0, "600 K": 23.8, "1000 K": 24.5}, "isochoric_specific_heat_at_298_K_J_per_g_K": 0.344, "mean_on_site_force_constant_N_per_m": {"Ba": 77, "La": 221, "Ru": 526, "O": 147}, "rms_displacement_along_one_axis_at_298_K_Å": {"Ba": 0.099, "La": 0.07, "Ru": 0.058, "O": 0.114}, "rms_displacement_along_one_axis_at_0_K_Å": {"Ba": 0.04, "La": 0.032, "Ru": 0.03, "O": 0.066}, "rms_displacement_by_axis_at_298_K_Å": {"Ba": {"c": 0.101, "perpendicular to c": 0.098}, "La": {"c": 0.07, "perpendicular to c": 0.069}, "Ru": {"c": 0.058, "perpendicular to c": 0.058}, "O": {"c": 0.121, "perpendicular to c": 0.111}}}, "structure": {"cell": {"a": 6.085, "c": 14.678}, "sites": [["Ba", "6c", 0, 0, 0.2519], ["La", "3a", 0, 0, 0], ["Ru", "3b", 0, 0, 0.5], ["O", "18f", 0.0334, 0.4721, 0.2434]], "relaxed_in": "r²SCAN", "starting_structure": "a calculated one from the Materials Project"}, "ground_state": {"method": "r²SCAN", "program": "dft", "energy_above_hull_meV_per_atom": 0, "magnetic_order": "antiferromagnetic"}, "notes_on_the_results": {"notes": ["The optical frequencies at Γ are without the shift of the longitudinal modes, which takes none above the highest.", "The zone's boundary is listed only where a wave doubles the cell. The softest mode there has 63% of its kinetic energy on Ba, 19% on O and 17% on La, and moves the atoms mostly perpendicular to c. O moves furthest.", "The forces are those of its calculated antiferromagnetic order at 0 K.", "The remaining notes are on the crystal's structure and ground state.", "Without a U, the gap in r²SCAN of a compound with moments on an open d shell can be several times too narrow.", "The ground state leaves out spin–orbit coupling, which is strong on Ru, and can change or remove the moments, and with them the order and any gap."]}, "run_times": {"this_property": ["r²SCAN single point, 151 runs (spin-polarised): from 21 s (20 atoms, 96 k-points) to 69 s (40 atoms, 48 k-points) on 16 vCPUs (AMD EPYC), summing to 1.7 h.", "PBEsol+U single point (20 atoms, 36 k-points, spin-polarised): 23 s on 4 vCPUs (AMD EPYC).", "PBEsol+U relaxation, 3 runs (20 atoms, spin-polarised): from 12 s (36 k-points, 2 steps) to 26 s (120 k-points, 2 steps) on 16 vCPUs (AMD EPYC), summing to 60 s.", "PBEsol+U single point with band energies, 3 runs (20 atoms, 120 k-points, spin-polarised): from 21 s (bands at 15 k-points) to 34 s (bands at 131 k-points) on 16 vCPUs (AMD EPYC), summing to 78 s.", "PBEsol+U DFPT permittivity and Born charges with their ground state (20 atoms, 72 k-points, 288-point k-mesh for the field's response in a reduced basis, spin-polarised): 6.5 min on 32 vCPUs (AMD EPYC).", "phonopy, phonon spectrum and thermal properties from given force constants (10 atoms): 6 s on 4 vCPUs (AMD EPYC).", "phonopy, phonon density of states from given force constants (10 atoms): 4 s on 4 vCPUs (AMD EPYC).", "phonopy, phonon dispersion from given force constants (10 atoms): 2 s on 4 vCPUs (AMD EPYC).", "Together these used 31 vCPU-hours."]}}